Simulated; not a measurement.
{"formula": "NaNiIrF6", "space_group": "P-31c", "property": "refractive index and optical absorption", "method": {"name": "r²SCAN+U by independent particles, moved to HSE06's gap, without excitons, local fields, phonons or spin–orbit coupling", "program": "dft", "known_error": "We have no test on magnets, and in our tests on 54 other crystals with direct gaps over 1.2 eV, it missed the refractive index measured below the gap by 3% on average."}, "notes": ["In a magnet one shift for all transitions is crude, and those within an ion's own shell, which colour many such crystals, are missing. If p, d or f levels of Ir form a band edge, spin–orbit coupling mixes them, which can brighten a weak or forbidden transition, though not one that parity forbids, and can shrink the spread between polarisations.", "Spin–orbit coupling, which is left out, narrows the band gap by an estimated 0.34 eV, and may move the onsets by as much.", "The onsets share the error of HSE06's gap. In our tests on 44 magnetic insulators of 3d metals, HSE06 missed the measured gap, mostly an edge of absorption, by 0.7 eV on average, and was usually too wide.", "Coordinates of k are in the reciprocal axes of the conventional cell.", "The remaining notes are on the crystal's structure and ground state.", "In our tests on five chlorides and bromides, the gap in r²SCAN with a U was up to 1.5 eV too narrow. We have tested no fluoride, whose gap may be several eV too narrow.", "With spin–orbit coupling a gap in r²SCAN+U is usually too narrow, so it needn't be nearer the real one than the gap without.", "r²SCAN+U can choose the wrong magnetic order, or give one to a crystal that really has none."], "caution": "The crystal's structure or ground state is in some doubt; see the notes after the results.", "values": {"refractive_index_at_long_wavelengths": 1.56, "electronic_permittivity": 2.44, "refractive_index_at_589_nm": 1.58, "refractive_index_at_589_nm_by_polarisation": {"across c": 1.59, "along c": 1.54}, "birefringence_at_long_wavelengths": 0.051, "birefringence_at_589_nm": 0.055, "abbe_number": 61, "onset_of_direct_absorption_at_1_per_μm_eV": 4.65, "onset_above_band_gap_eV": 0.18, "onset_of_direct_absorption_at_10_per_μm_eV": 7.42, "direct_absorption_at_589_nm_per_μm": 0, "efficiency_of_an_ideal_solar_cell_0.5_μm_thick_by_direct_absorption_percent": 0.0}, "structure": {"cell": {"a": 5.309, "c": 9.518}, "sites": [["Na", "2b", 0, 0, 0], ["Ni", "2c", "1/3", "2/3", 0.25], ["Ir", "2d", "2/3", "1/3", 0.25], ["F", "12i", -0.0001, 0.351, 0.6401]], "relaxed_in": "r²SCAN+U (U = 2.4 eV on Ni)", "starting_structure": "a calculated one from the Alexandria database"}, "ground_state": {"method": "r²SCAN+U", "program": "dft", "energy_above_hull_meV_per_atom": 40, "magnetic_order": "ferromagnetic", "kind_of_order_is_decided_in_this_method": false}, "notes_on_the_results": {"notes": ["Every transition is moved up by 1.61 eV, which makes the least direct gap 4.47 eV, as in HSE06. That is also its band gap, to within 0.02 eV.", "The transition across r²SCAN+U's least direct gap, at a point near k = (0.64, −0.32, 0.31), is weak: its Kane energy 2|p|²/m is 0.01 eV, as a mean over polarisations (0.02 across c and 0.00 along c). That is summed over the 2 transitions within about 0.03 eV of the lowest. No transition at that point up to 3.0 eV higher has a mean Kane energy of 1 eV.", "Some polarisation reaches 1 per μm at 4.63 eV, and at 4.73 eV all of them do, a spread of 0.10 eV. By axis, it is first reached at 4.63 eV across c and 4.73 eV along c.", "Up to 11 eV, the mean ε₂, smoothed by 0.1 eV, has peaks of 0.28 at 4.9 eV, 0.46 at 7.5 eV, 0.27 at 8.1 eV and 5.6 at 9.5 eV.", "The remaining notes are on the crystal's structure and ground state.", "The magnetic order is undecided, since the lowest states are too close to rank with confidence.", "The gap depends on the order: in r²SCAN+U and on the same k-points, another state, with opposed spins and no net moment, has a gap that is 0.08 eV wider."]}, "run_times": {"this_property": ["HSE06 single point with band energies (18 atoms, 48 k-points, bands at 4 k-points, spin-polarised): 45 s on 16 vCPUs (AMD EPYC).", "r²SCAN+U single point with independent-particle optics (18 atoms, 196 k-points, 160 bands, k·p interpolation between the k-points, spin-polarised): 46 s on 16 vCPUs (Intel Xeon).", "r²SCAN+U single point with independent-particle optics (18 atoms, 196 k-points, 1 k-point for the optics, 48 empty bands, spin-polarised): 24 s on 16 vCPUs (Intel Xeon).", "Together these used 31 vCPU-minutes."]}}